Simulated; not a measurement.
{"formula": "Cs3Sn2Br7", "space_group": "I4/mmm", "property": "band gap under pressure", "method": {"name": "r²SCAN+rVV10, from cells of slightly less and more volume with the shape and atoms relaxed, at 0 K", "program": "dft", "known_error": "In our tests of r²SCAN on nine mostly stiff crystals without moments, the gap's dE/d ln V was on average 1.0 eV from the measured one and its dE/dP 7 meV per GPa, though a soft crystal's error per GPa can be many times that."}, "notes": ["The slopes leave out spin–orbit coupling, which can change them.", "The remaining notes are on the crystal's structure and ground state.", "With spin–orbit coupling a gap in r²SCAN+rVV10 is usually too narrow, so it needn't be nearer the real one than the gap without."], "caution": "The crystal's structure or ground state is in some doubt; see the notes after the results.", "structure": {"cell": {"a": 5.765, "c": 29.273}, "sites": [["Cs", "2a", 0, 0, 0], ["Cs", "4e", 0, 0, 0.1797], ["Sn", "4e", 0, 0, 0.3995], ["Br", "2b", 0, 0, 0.5], ["Br", "4e", 0, 0, 0.3007], ["Br", "8g", 0, 0.5, 0.0961]], "relaxed_in": "r²SCAN+rVV10", "starting_structure": "a calculated one from the Alexandria database"}, "values": {"gap_slope_with_pressure_meV_per_GPa": -145, "gap_slope_with_log_volume_eV": 2.71, "least_direct_gap_slope_with_log_volume_eV": 2.71, "hydrostatic_bulk_modulus_GPa": 18.7}, "ground_state": {"method": "r²SCAN+rVV10", "program": "dft", "energy_above_hull_meV_per_atom": 9, "band_gap_eV": 1.02, "band_gap_with_spin_orbit_eV": 0.81, "magnetic_order": "none"}, "notes_on_the_results": {"notes": ["With 2% less and more volume (steps of 0.02 in ln V), and the shape and atoms relaxed, the pressure changes by +0.39 and −0.35 GPa, which is a bulk modulus of 18.7 GPa. Each 1% of volume changes a by 0.31% and c by 0.39%.", "The r²SCAN+rVV10 gap changes by −52 meV when squeezed and by +56 meV when stretched, so dE/d ln V is 2.71 eV and dE/dP is −144.7 meV per GPa.", "The gap stays direct, so the least direct gap has nearly the same slope.", "The remaining notes are on the crystal's structure and ground state.", "At its size, the gap in r²SCAN+rVV10 is typically 20 to 40% too narrow, by our tests, and can be under half the real one."]}, "run_times": {"this_property": ["r²SCAN+rVV10 relaxation in a fixed cell, 5 runs (12 atoms, 100 k-points): from 5 s (2 steps) to 8 s (4 steps) on 16 vCPUs (AMD EPYC), summing to 36 s.", "r²SCAN+rVV10 single point with band energies, 3 runs (12 atoms, bands at 29 k-points): from 8 s (25 k-points) to 27 s (64 k-points) on 16 vCPUs (Intel Xeon), summing to 43 s.", "Together these used 21 vCPU-minutes."]}}